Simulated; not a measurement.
{"formula": "SrAgGe2", "space_group": "P2_1/m", "property": "electric field gradients and quadrupole couplings", "method": {"name": "r²SCAN", "program": "dft", "known_error": "In our tests on 74 crystals, 83 quadrupole couplings of various elements lay typically 10% from the measured ones, and within 25% four times in five, though small ones can be far off."}, "notes": ["The gradients are for atoms at rest. Vzz is the tensor's principal value of largest size. A coupling is the size of eQVzz/h, for the isotope's tabulated quadrupole moment Q (Stone, IAEA, INDC(NDS)-0833, 2021). A site's number counts its element's sites in the structure's order."], "caution": "Some of these results are doubtful; see the notes after them.", "values": {"sites": {"Sr": {"Vzz_1e21_V_per_m2": -1.7, "asymmetry": 0.99, "isotope": "87Sr", "quadrupole_coupling_size_MHz": 12.6, "highest_NQR_line_MHz": 1.91}, "Ag": {"Vzz_1e21_V_per_m2": 7.24, "asymmetry": 0.31}, "Ge1": {"Vzz_1e21_V_per_m2": 5.63, "asymmetry": 0.69, "Vzz_axis": "along b", "isotope": "73Ge", "quadrupole_coupling_size_MHz": 26.7, "highest_NQR_line_MHz": 4.27}, "Ge2": {"Vzz_1e21_V_per_m2": -8.44, "asymmetry": 0.29, "Vzz_axis": "at 69° to its shortest bond (to Ge)", "isotope": "73Ge", "quadrupole_coupling_size_MHz": 40.0, "highest_NQR_line_MHz": 6.62}}}, "structure": {"cell": {"a": 4.704, "b": 4.078, "c": 9.768, "beta": 99.35}, "sites": [["Sr", "2e", 0.0692, 0.25, 0.1967], ["Ag", "2e", 0.4, 0.25, 0.6581], ["Ge", "2e", 0.4558, 0.25, 0.9268], ["Ge", "2e", 0.8386, 0.25, 0.518]], "relaxed_in": "r²SCAN", "starting_structure": "a calculated one from the Alexandria database"}, "ground_state": {"method": "r²SCAN", "program": "dft", "energy_above_hull_meV_per_atom": 41, "magnetic_order": "none"}, "notes_on_the_results": {"notes": ["By Löwdin's projections, Ge1's p orbital along the axis of Vzz holds 0.85 electrons, and the two across it 1.07 each on average; Ge2's p orbital along the axis of Vzz holds 1.13 electrons, and the two across it 0.93 each on average. These counts move charge from anions to cations, so they compare only between sites with like neighbours, and to about 0.03 electron. In our tests such counts followed large changes of a gradient, but not always those of about 10%.", "At Sr and Ag, a coarser mesh of k-points may change the gradient by up to a quarter, or by 0.04 × 10²¹ V/m² where it is small.", "Where the asymmetry is near 1, Vzz's sign and axis say little.", "The remaining notes are on the crystal's structure and ground state.", "Another structure of this formula, one from Alexandria in space group Pnma, lies 20 meV per atom below the crystal."]}, "run_times": {"this_property": ["r²SCAN single point with electric field gradients, 2 runs (8 atoms): 10 s (1,000 k-points) and 18 s (2,100 k-points) on 16 vCPUs (AMD EPYC).", "r²SCAN single point (8 atoms, 504 k-points): 20 s on 16 vCPUs (Intel Xeon).", "Together these used 13 vCPU-minutes."]}}